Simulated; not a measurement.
{"formula": "La2Ni2Al", "space_group": "Cmmm", "property": "Bader charges", "method": {"name": "r²SCAN, with Bader's analysis of the density", "program": "our DFT code", "known_error": "In our tests on over 100 crystals, our DFT code's and VASP's mean charges of an element differed by 0.01 e in the median, and by about 0.3 e at most, in perchlorates, where our DFT code's match a calculation with all the electrons."}, "notes": ["A Bader charge is not an oxidation state: in a salt it's usually smaller, and in an alloy it also counts how the atoms share the space.", "Our own script averages the atoms' charges, and gives any maximum of the density on a bond between two like atoms of a non-metal or metalloid to those atoms.", "Electrons between the atoms, as in an electride, count as an atom's unless the density has a maximum there."], "structure": {"cell": {"a": 3.972, "b": 13.972, "c": 3.925}, "sites": [["La", "4i", 0, 0.1317, 0], ["Ni", "4j", 0, 0.3056, 0.5], ["Al", "2c", 0.5, 0, 0.5]], "relaxed_in": "r²SCAN", "starting_structure": "a calculated one from the Alexandria database"}, "values": {"mean_charges_e": {"La": 1.23, "Ni": -0.98, "Al": -0.49}, "mean_basin_volumes_Å3": {"La": 22.8, "Ni": 19.0, "Al": 25.3}}, "ground_state": {"method": "r²SCAN", "program": "our DFT code", "energy_above_hull_meV_per_atom": 64, "magnetic_order": "none"}, "notes_on_the_results": {"notes": ["The remaining notes are on the crystal's structure and ground state.", "Another structure of this formula, one built by analogy in space group Immm, lies 40 meV per atom below the crystal."]}, "run_times": {"this_property": ["Our DFT code, r²SCAN single point with Bader charges (5 atoms, 800 k-points): 23 s on 4 vCPUs (Intel Xeon)."]}}